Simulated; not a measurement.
{"formula": "Fe2Pd(P2O7)2", "space_group": "P2_1/c", "property": "infrared spectrum", "method": {"name": "r²SCAN+U (U = 2.5 eV on Fe), from the harmonic vibrations at Γ and the Born charges, with those charges from Berry phases, and with the electronic permittivity in HSE06", "program": "dft", "known_error": "In our tests of r²SCAN on 200 measured infrared and Raman lines of 41 crystals, half of the frequencies were within 1.6% and nine in ten within 7%, soft ones worst, but no intensity was compared with a measurement; none of those tests was on a magnet."}, "notes": ["In our tests HSE06's electronic permittivity was 5% below the measured one in MnO, and 7 to 25% below PBEsol+U's in four oxides.", "By symmetry, the optical modes are 30Ag + 30Bg, seen in Raman spectra alone; and 32Au + 31Bu, seen in infrared spectra alone.", "Only a few kinds of bond are examined in naming a mode's motion, so it may also stretch others.", "The magnetic order has less symmetry than the atoms, and the modes are averaged over its domains, so any splitting that it causes is left out.", "The lines are at their harmonic, transverse frequencies. Stability away from Γ wasn't calculated. Intensities are areas, averaged over directions and for a mole of the formula as it's written. A relative one has the largest as 100, and is null where symmetry forbids the line. Brackets give the direction of the field that is absorbed. Only the main shares of the kinetic energy are given.", "The remaining notes are on the crystal's structure and ground state.", "In our tests on oxides, the gap in r²SCAN with a U missed measured ones by 0.5 eV on average, and was about as often too wide as too narrow.", "r²SCAN+U can choose the wrong magnetic order, or give one to a crystal that really has none."], "values": {"infrared_active_lines": 63, "strongest_line_cm-1": 1134, "its_intensity_km_per_mol": 3789, "total_intensity_km_per_mol": 21516, "highest_polar_longitudinal_frequency_cm-1": 1311, "lines": [{"frequency_cm-1": 56, "symmetry": "Au (∥ b)", "relative_intensity": 0, "raman_active": false, "kinetic_energy": "O 39%, Pd 26%, P 21%", "motion": "shifts P₂O₇ groups"}, {"frequency_cm-1": 58, "symmetry": "Bu (⊥ b)", "relative_intensity": 0, "raman_active": false, "kinetic_energy": "O 35%, Pd 28%, Fe 19%"}, {"frequency_cm-1": 65, "symmetry": "Bg", "relative_intensity": null, "raman_active": true, "kinetic_energy": "O 59%, Fe 22%, P 19%"}, {"frequency_cm-1": 68, "symmetry": "Ag", "relative_intensity": null, "raman_active": true, "kinetic_energy": "O 48%, Fe 28%, P 24%", "motion": "shifts P₂O₇ groups"}, {"frequency_cm-1": 86, "symmetry": "Ag", "relative_intensity": null, "raman_active": true, "kinetic_energy": "O 72%, P 20%"}, {"frequency_cm-1": 91, "symmetry": "Bg", "relative_intensity": null, "raman_active": true, "kinetic_energy": "O 72%, P 17%", "motion": "turns P₂O₇ groups"}, {"frequency_cm-1": 93, "symmetry": "Au (∥ b)", "relative_intensity": 0, "raman_active": false, "kinetic_energy": "O 43%, Pd 41%"}, {"frequency_cm-1": 96, "symmetry": "Bu (⊥ b)", "relative_intensity": 0, "raman_active": false, "kinetic_energy": "Pd 48%, O 37%"}, {"frequency_cm-1": 107, "symmetry": "Au (∥ b)", "relative_intensity": 0, "raman_active": false, "kinetic_energy": "O 65%"}, {"frequency_cm-1": 110, "symmetry": "Bg", "relative_intensity": null, "raman_active": true, "kinetic_energy": "O 56%, P 23%, Fe 21%", "motion": "shifts P₂O₇ groups"}, {"frequency_cm-1": 121, "symmetry": "Ag", "relative_intensity": null, "raman_active": true, "kinetic_energy": "O 82%", "motion": "turns P₂O₇ groups"}, {"frequency_cm-1": 128, "symmetry": "Bg", "relative_intensity": null, "raman_active": true, "kinetic_energy": "O 75%, P 18%", "motion": "turns P₂O₇ groups"}, {"frequency_cm-1": 128, "symmetry": "Bu (⊥ b)", "relative_intensity": 0, "raman_active": false, "kinetic_energy": "O 78%", "motion": "turns P₂O₇ groups"}, {"frequency_cm-1": 130, "symmetry": "Ag", "relative_intensity": null, "raman_active": true, "kinetic_energy": "O 75%, P 18%"}, {"frequency_cm-1": 142, "symmetry": "Au (∥ b)", "relative_intensity": 0, "raman_active": false, "kinetic_energy": "O 46%, Pd 41%"}, {"frequency_cm-1": 146, "symmetry": "Bg", "relative_intensity": null, "raman_active": true, "kinetic_energy": "O 71%, Fe 19%"}, {"frequency_cm-1": 154, "symmetry": "Au (∥ b)", "relative_intensity": 0, "raman_active": false, "kinetic_energy": "O 72%", "motion": "turns P₂O₇ groups"}, {"frequency_cm-1": 158, "symmetry": "Bu (⊥ b)", "relative_intensity": 0, "raman_active": false, "kinetic_energy": "O 91%", "motion": "bends P₂O₇ groups"}, {"frequency_cm-1": 162, "symmetry": "Ag", "relative_intensity": null, "raman_active": true, "kinetic_energy": "O 84%"}, {"frequency_cm-1": 166, "symmetry": "Au (∥ b)", "relative_intensity": 0, "raman_active": false, "kinetic_energy": "O 71%, Pd 20%"}, {"frequency_cm-1": 167, "symmetry": "Bg", "relative_intensity": null, "raman_active": true, "kinetic_energy": "O 89%", "motion": "bends P₂O₇ groups"}, {"frequency_cm-1": 172, "symmetry": "Bu (⊥ b)", "relative_intensity": 0, "raman_active": false, "kinetic_energy": "O 59%, Pd 29%"}, {"frequency_cm-1": 176, "symmetry": "Au (∥ b)", "relative_intensity": 0, "raman_active": false, "kinetic_energy": "O 71%", "motion": "bends P₂O₇ groups"}, {"frequency_cm-1": 176, "symmetry": "Ag", "relative_intensity": null, "raman_active": true, "kinetic_energy": "O 76%, Fe 21%", "motion": "bends P₂O₇ groups"}, {"frequency_cm-1": 183, "symmetry": "Ag", "relative_intensity": null, "raman_active": true, "kinetic_energy": "O 41%, Fe 40%, P 19%"}, {"frequency_cm-1": 187, "symmetry": "Bu (⊥ b)", "relative_intensity": 1, "raman_active": false, "kinetic_energy": "O 52%, Pd 26%, P 17%"}, {"frequency_cm-1": 202, "symmetry": "Bu (⊥ b)", "relative_intensity": 1, "raman_active": false, "kinetic_energy": "O 82%"}, {"frequency_cm-1": 203, "symmetry": "Bg", "relative_intensity": null, "raman_active": true, "kinetic_energy": "O 68%, P 18%"}, {"frequency_cm-1": 203, "symmetry": "Ag", "relative_intensity": null, "raman_active": true, "kinetic_energy": "O 58%, Fe 38%"}, {"frequency_cm-1": 206, "symmetry": "Au (∥ b)", "relative_intensity": 0, "raman_active": false, "kinetic_energy": "O 38%, Fe 28%, Pd 24%"}, {"frequency_cm-1": 221, "symmetry": "Au (∥ b)", "relative_intensity": 3, "raman_active": false, "kinetic_energy": "O 63%, Fe 20%"}, {"frequency_cm-1": 229, "symmetry": "Bu (⊥ b)", "relative_intensity": 10, "raman_active": false, "kinetic_energy": "Fe 51%, O 34%"}, {"frequency_cm-1": 233, "symmetry": "Bg", "relative_intensity": null, "raman_active": true, "kinetic_energy": "O 57%, Fe 39%"}, {"frequency_cm-1": 234, "symmetry": "Bu (⊥ b)", "relative_intensity": 0, "raman_active": false, "kinetic_energy": "O 42%, Pd 39%"}, {"frequency_cm-1": 245, "symmetry": "Au (∥ b)", "relative_intensity": 0, "raman_active": false, "kinetic_energy": "O 39%, Fe 32%, Pd 25%"}, {"frequency_cm-1": 255, "symmetry": "Bu (⊥ b)", "relative_intensity": 6, "raman_active": false, "kinetic_energy": "Fe 46%, O 45%"}, {"frequency_cm-1": 255, "symmetry": "Bg", "relative_intensity": null, "raman_active": true, "kinetic_energy": "O 53%, Fe 42%"}, {"frequency_cm-1": 259, "symmetry": "Ag", "relative_intensity": null, "raman_active": true, "kinetic_energy": "Fe 52%, O 42%"}, {"frequency_cm-1": 259, "symmetry": "Au (∥ b)", "relative_intensity": 17, "raman_active": false, "kinetic_energy": "Fe 56%, O 34%"}, {"frequency_cm-1": 276, "symmetry": "Bu (⊥ b)", "relative_intensity": 3, "raman_active": false, "kinetic_energy": "O 73%, Fe 15%", "motion": "bends P₂O₇ groups"}, {"frequency_cm-1": 283, "symmetry": "Ag", "relative_intensity": null, "raman_active": true, "kinetic_energy": "O 55%, Fe 36%"}, {"frequency_cm-1": 287, "symmetry": "Bg", "relative_intensity": null, "raman_active": true, "kinetic_energy": "O 81%", "motion": "bends P₂O₇ groups"}, {"frequency_cm-1": 296, "symmetry": "Au (∥ b)", "relative_intensity": 2, "raman_active": false, "kinetic_energy": "O 59%, Fe 20%"}, {"frequency_cm-1": 298, "symmetry": "Bg", "relative_intensity": null, "raman_active": true, "kinetic_energy": "Fe 52%, O 40%"}, {"frequency_cm-1": 307, "symmetry": "Au (∥ b)", "relative_intensity": 6, "raman_active": false, "kinetic_energy": "O 67%, Fe 25%"}, {"frequency_cm-1": 309, "symmetry": "Bu (⊥ b)", "relative_intensity": 16, "raman_active": false, "kinetic_energy": "Fe 52%, O 39%"}, {"frequency_cm-1": 310, "symmetry": "Ag", "relative_intensity": null, "raman_active": true, "kinetic_energy": "O 83%", "motion": "bends P₂O₇ groups"}, {"frequency_cm-1": 338, "symmetry": "Bu (⊥ b)", "relative_intensity": 0, "raman_active": false, "kinetic_energy": "O 91%", "motion": "bends P₂O₇ groups"}, {"frequency_cm-1": 341, "symmetry": "Au (∥ b)", "relative_intensity": 0, "raman_active": false, "kinetic_energy": "O 94%", "motion": "bends P₂O₇ groups"}, {"frequency_cm-1": 347, "symmetry": "Ag", "relative_intensity": null, "raman_active": true, "kinetic_energy": "O 79%", "motion": "bends P₂O₇ groups"}, {"frequency_cm-1": 352, "symmetry": "Bg", "relative_intensity": null, "raman_active": true, "kinetic_energy": "O 91%", "motion": "bends P₂O₇ groups"}, {"frequency_cm-1": 353, "symmetry": "Bu (⊥ b)", "relative_intensity": 13, "raman_active": false, "kinetic_energy": "O 69%"}, {"frequency_cm-1": 354, "symmetry": "Au (∥ b)", "relative_intensity": 0, "raman_active": false, "kinetic_energy": "O 72%"}, {"frequency_cm-1": 356, "symmetry": "Ag", "relative_intensity": null, "raman_active": true, "kinetic_energy": "O 85%", "motion": "bends P₂O₇ groups"}, {"frequency_cm-1": 360, "symmetry": "Bg", "relative_intensity": null, "raman_active": true, "kinetic_energy": "O 65%, Fe 23%"}, {"frequency_cm-1": 368, "symmetry": "Ag", "relative_intensity": null, "raman_active": true, "kinetic_energy": "O 89%", "motion": "bends P₂O₇ groups"}, {"frequency_cm-1": 368, "symmetry": "Bg", "relative_intensity": null, "raman_active": true, "kinetic_energy": "O 88%", "motion": "bends P₂O₇ groups"}, {"frequency_cm-1": 383, "symmetry": "Bu (⊥ b)", "relative_intensity": 5, "raman_active": false, "kinetic_energy": "O 85%", "motion": "bends P₂O₇ groups"}, {"frequency_cm-1": 383, "symmetry": "Au (∥ b)", "relative_intensity": 4, "raman_active": false, "kinetic_energy": "O 85%", "motion": "bends P₂O₇ groups"}, {"frequency_cm-1": 398, "symmetry": "Ag", "relative_intensity": null, "raman_active": true, "kinetic_energy": "O 89%", "motion": "bends P₂O₇ groups"}, {"frequency_cm-1": 405, "symmetry": "Bg", "relative_intensity": null, "raman_active": true, "kinetic_energy": "O 87%", "motion": "bends P₂O₇ groups"}, {"frequency_cm-1": 407, "symmetry": "Bu (⊥ b)", "relative_intensity": 4, "raman_active": false, "kinetic_energy": "O 80%", "motion": "bends P₂O₇ groups"}, {"frequency_cm-1": 414, "symmetry": "Au (∥ b)", "relative_intensity": 3, "raman_active": false, "kinetic_energy": "O 80%", "motion": "bends P₂O₇ groups"}, {"frequency_cm-1": 440, "symmetry": "Bg", "relative_intensity": null, "raman_active": true, "kinetic_energy": "O 71%, P 27%", "motion": "bends P₂O₇ groups"}, {"frequency_cm-1": 441, "symmetry": "Ag", "relative_intensity": null, "raman_active": true, "kinetic_energy": "O 71%, P 26%", "motion": "bends P₂O₇ groups"}, {"frequency_cm-1": 441, "symmetry": "Au (∥ b)", "relative_intensity": 0, "raman_active": false, "kinetic_energy": "O 64%, P 32%", "motion": "bends P₂O₇ groups"}, {"frequency_cm-1": 443, "symmetry": "Bu (⊥ b)", "relative_intensity": 13, "raman_active": false, "kinetic_energy": "O 64%, P 33%", "motion": "bends P₂O₇ groups"}, {"frequency_cm-1": 472, "symmetry": "Au (∥ b)", "relative_intensity": 0, "raman_active": false, "kinetic_energy": "O 71%, P 20%", "motion": "bends P₂O₇ groups"}, {"frequency_cm-1": 475, "symmetry": "Bu (⊥ b)", "relative_intensity": 2, "raman_active": false, "kinetic_energy": "O 72%, P 20%", "motion": "bends P₂O₇ groups"}, {"frequency_cm-1": 478, "symmetry": "Ag", "relative_intensity": null, "raman_active": true, "kinetic_energy": "O 74%, P 22%", "motion": "bends P₂O₇ groups"}, {"frequency_cm-1": 480, "symmetry": "Bg", "relative_intensity": null, "raman_active": true, "kinetic_energy": "O 69%, P 25%", "motion": "bends P₂O₇ groups"}, {"frequency_cm-1": 493, "symmetry": "Ag", "relative_intensity": null, "raman_active": true, "kinetic_energy": "O 60%, P 39%", "motion": "bends P₂O₇ groups"}, {"frequency_cm-1": 504, "symmetry": "Bg", "relative_intensity": null, "raman_active": true, "kinetic_energy": "O 63%, P 34%", "motion": "bends P₂O₇ groups"}, {"frequency_cm-1": 511, "symmetry": "Au (∥ b)", "relative_intensity": 0, "raman_active": false, "kinetic_energy": "O 53%, P 40%", "motion": "bends P₂O₇ groups"}, {"frequency_cm-1": 512, "symmetry": "Bu (⊥ b)", "relative_intensity": 0, "raman_active": false, "kinetic_energy": "O 58%, P 40%", "motion": "bends P₂O₇ groups"}, {"frequency_cm-1": 545, "symmetry": "Bg", "relative_intensity": null, "raman_active": true, "kinetic_energy": "O 68%, P 29%", "motion": "bends P₂O₇ groups"}, {"frequency_cm-1": 546, "symmetry": "Ag", "relative_intensity": null, "raman_active": true, "kinetic_energy": "O 64%, P 32%", "motion": "bends P₂O₇ groups"}, {"frequency_cm-1": 551, "symmetry": "Bu (⊥ b)", "relative_intensity": 13, "raman_active": false, "kinetic_energy": "O 66%, P 25%", "motion": "bends P₂O₇ groups"}, {"frequency_cm-1": 552, "symmetry": "Au (∥ b)", "relative_intensity": 0, "raman_active": false, "kinetic_energy": "O 65%, P 27%", "motion": "bends P₂O₇ groups"}, {"frequency_cm-1": 554, "symmetry": "Ag", "relative_intensity": null, "raman_active": true, "kinetic_energy": "O 76%, P 23%", "motion": "bends P₂O₇ groups"}, {"frequency_cm-1": 558, "symmetry": "Bg", "relative_intensity": null, "raman_active": true, "kinetic_energy": "O 74%, P 26%", "motion": "bends P₂O₇ groups"}, {"frequency_cm-1": 572, "symmetry": "Au (∥ b)", "relative_intensity": 1, "raman_active": false, "kinetic_energy": "O 67%, P 28%", "motion": "bends P₂O₇ groups"}, {"frequency_cm-1": 575, "symmetry": "Bu (⊥ b)", "relative_intensity": 3, "raman_active": false, "kinetic_energy": "O 68%, P 27%", "motion": "bends P₂O₇ groups"}, {"frequency_cm-1": 600, "symmetry": "Bg", "relative_intensity": null, "raman_active": true, "kinetic_energy": "O 73%, P 22%", "motion": "bends P₂O₇ groups"}, {"frequency_cm-1": 600, "symmetry": "Ag", "relative_intensity": null, "raman_active": true, "kinetic_energy": "O 74%, P 21%", "motion": "bends P₂O₇ groups"}, {"frequency_cm-1": 611, "symmetry": "Bu (⊥ b)", "relative_intensity": 4, "raman_active": false, "kinetic_energy": "O 77%, P 17%", "motion": "bends P₂O₇ groups"}, {"frequency_cm-1": 611, "symmetry": "Au (∥ b)", "relative_intensity": 3, "raman_active": false, "kinetic_energy": "O 78%, P 16%", "motion": "bends P₂O₇ groups"}, {"frequency_cm-1": 644, "symmetry": "Bu (⊥ b)", "relative_intensity": 14, "raman_active": false, "kinetic_energy": "O 74%, P 20%", "motion": "bends P₂O₇ groups"}, {"frequency_cm-1": 648, "symmetry": "Bg", "relative_intensity": null, "raman_active": true, "kinetic_energy": "O 82%, P 16%", "motion": "bends P₂O₇ groups"}, {"frequency_cm-1": 653, "symmetry": "Ag", "relative_intensity": null, "raman_active": true, "kinetic_energy": "O 80%, P 17%", "motion": "bends P₂O₇ groups"}, {"frequency_cm-1": 662, "symmetry": "Au (∥ b)", "relative_intensity": 0, "raman_active": false, "kinetic_energy": "O 77%, P 16%", "motion": "bends P₂O₇ groups"}, {"frequency_cm-1": 727, "symmetry": "Bu (⊥ b)", "relative_intensity": 7, "raman_active": false, "kinetic_energy": "P 58%, O 42%", "motion": "stretches P–O symmetrically"}, {"frequency_cm-1": 737, "symmetry": "Bg", "relative_intensity": null, "raman_active": true, "kinetic_energy": "P 56%, O 43%", "motion": "stretches P–O symmetrically"}, {"frequency_cm-1": 747, "symmetry": "Au (∥ b)", "relative_intensity": 0, "raman_active": false, "kinetic_energy": "P 53%, O 46%", "motion": "stretches P–O symmetrically"}, {"frequency_cm-1": 747, "symmetry": "Ag", "relative_intensity": null, "raman_active": true, "kinetic_energy": "P 55%, O 45%", "motion": "stretches P–O symmetrically"}, {"frequency_cm-1": 907, "symmetry": "Ag", "relative_intensity": null, "raman_active": true, "kinetic_energy": "O 77%, P 23%", "motion": "stretches P–O"}, {"frequency_cm-1": 909, "symmetry": "Bg", "relative_intensity": null, "raman_active": true, "kinetic_energy": "O 77%, P 23%", "motion": "stretches P–O"}, {"frequency_cm-1": 913, "symmetry": "Bu (⊥ b)", "relative_intensity": 27, "raman_active": false, "kinetic_energy": "O 79%, P 21%", "motion": "stretches P–O"}, {"frequency_cm-1": 914, "symmetry": "Au (∥ b)", "relative_intensity": 7, "raman_active": false, "kinetic_energy": "O 78%, P 22%", "motion": "stretches P–O"}, {"frequency_cm-1": 964, "symmetry": "Bu (⊥ b)", "relative_intensity": 64, "raman_active": false, "kinetic_energy": "O 69%, P 31%", "motion": "stretches P–O"}, {"frequency_cm-1": 1000, "symmetry": "Au (∥ b)", "relative_intensity": 6, "raman_active": false, "kinetic_energy": "O 74%, P 26%", "motion": "stretches P–O antisymmetrically"}, {"frequency_cm-1": 1001, "symmetry": "Ag", "relative_intensity": null, "raman_active": true, "kinetic_energy": "O 74%, P 26%", "motion": "stretches P–O antisymmetrically"}, {"frequency_cm-1": 1006, "symmetry": "Bg", "relative_intensity": null, "raman_active": true, "kinetic_energy": "O 70%, P 30%", "motion": "stretches P–O"}, {"frequency_cm-1": 1011, "symmetry": "Ag", "relative_intensity": null, "raman_active": true, "kinetic_energy": "O 68%, P 32%", "motion": "stretches P–O"}, {"frequency_cm-1": 1013, "symmetry": "Bu (⊥ b)", "relative_intensity": 61, "raman_active": false, "kinetic_energy": "O 78%, P 21%", "motion": "stretches P–O antisymmetrically"}, {"frequency_cm-1": 1015, "symmetry": "Bg", "relative_intensity": null, "raman_active": true, "kinetic_energy": "O 77%, P 22%", "motion": "stretches P–O antisymmetrically"}, {"frequency_cm-1": 1019, "symmetry": "Au (∥ b)", "relative_intensity": 20, "raman_active": false, "kinetic_energy": "O 71%, P 29%", "motion": "stretches P–O"}, {"frequency_cm-1": 1087, "symmetry": "Ag", "relative_intensity": null, "raman_active": true, "kinetic_energy": "O 85%", "motion": "stretches P–O"}, {"frequency_cm-1": 1088, "symmetry": "Bg", "relative_intensity": null, "raman_active": true, "kinetic_energy": "O 81%, P 18%", "motion": "stretches P–O"}, {"frequency_cm-1": 1090, "symmetry": "Bu (⊥ b)", "relative_intensity": 24, "raman_active": false, "kinetic_energy": "O 81%, P 18%", "motion": "stretches P–O"}, {"frequency_cm-1": 1090, "symmetry": "Au (∥ b)", "relative_intensity": 0, "raman_active": false, "kinetic_energy": "O 84%, P 16%", "motion": "stretches P–O"}, {"frequency_cm-1": 1122, "symmetry": "Bu (⊥ b)", "relative_intensity": 11, "raman_active": false, "kinetic_energy": "O 73%, P 27%", "motion": "stretches P–O"}, {"frequency_cm-1": 1127, "symmetry": "Bg", "relative_intensity": null, "raman_active": true, "kinetic_energy": "O 70%, P 30%", "motion": "stretches P–O"}, {"frequency_cm-1": 1134, "symmetry": "Au (∥ b)", "relative_intensity": 100, "raman_active": false, "kinetic_energy": "O 64%, P 36%", "motion": "stretches P–O antisymmetrically"}, {"frequency_cm-1": 1137, "symmetry": "Ag", "relative_intensity": null, "raman_active": true, "kinetic_energy": "O 66%, P 34%", "motion": "stretches P–O antisymmetrically"}, {"frequency_cm-1": 1148, "symmetry": "Ag", "relative_intensity": null, "raman_active": true, "kinetic_energy": "O 67%, P 33%", "motion": "stretches P–O"}, {"frequency_cm-1": 1148, "symmetry": "Bu (⊥ b)", "relative_intensity": 29, "raman_active": false, "kinetic_energy": "O 65%, P 35%", "motion": "stretches P–O antisymmetrically"}, {"frequency_cm-1": 1150, "symmetry": "Bg", "relative_intensity": null, "raman_active": true, "kinetic_energy": "O 66%, P 34%", "motion": "stretches P–O antisymmetrically"}, {"frequency_cm-1": 1159, "symmetry": "Au (∥ b)", "relative_intensity": 3, "raman_active": false, "kinetic_energy": "O 65%, P 35%", "motion": "stretches P–O antisymmetrically"}, {"frequency_cm-1": 1186, "symmetry": "Ag", "relative_intensity": null, "raman_active": true, "kinetic_energy": "O 64%, P 36%", "motion": "stretches P–O antisymmetrically"}, {"frequency_cm-1": 1192, "symmetry": "Au (∥ b)", "relative_intensity": 6, "raman_active": false, "kinetic_energy": "O 66%, P 34%", "motion": "stretches P–O antisymmetrically"}, {"frequency_cm-1": 1248, "symmetry": "Bu (⊥ b)", "relative_intensity": 46, "raman_active": false, "kinetic_energy": "O 63%, P 37%", "motion": "stretches P–O antisymmetrically"}, {"frequency_cm-1": 1304, "symmetry": "Bg", "relative_intensity": null, "raman_active": true, "kinetic_energy": "O 62%, P 37%", "motion": "stretches P–O antisymmetrically"}]}, "structure": {"cell": {"a": 6.672, "b": 5.213, "c": 17.014, "beta": 110.92}, "sites": [["Fe", "4e", 0.2193, 0.2529, 0.3792], ["Pd", "2a", 0, 0, 0], ["P", "4e", 0.1134, 0.2455, 0.6685], ["P", "4e", 0.4494, 0.2253, 0.5939], ["O", "4e", 0.0185, 0.525, 0.8796], ["O", "4e", 0.0337, -0.0052, 0.1222], ["O", "4e", 0.1347, 0.228, 0.2585], ["O", "4e", 0.2622, 0.21, 0.0106], ["O", "4e", 0.3507, 0.2209, 0.6669], ["O", "4e", 0.3782, 0.5747, 0.3824], ["O", "4e", 0.4744, 0.0441, 0.4114]], "relaxed_in": "r²SCAN+U (U = 2.5 eV on Fe)", "starting_structure": "a guess, made by putting other elements into another crystal's structure, and relaxing or resizing it with learned potentials"}, "ground_state": {"method": "r²SCAN+U", "program": "dft", "energy_above_hull_meV_per_atom": 0, "magnetic_order": "antiferromagnetic"}, "notes_on_the_results": {"notes": ["The Born charges, as means over directions and each element's atoms, are 4.14 for Fe, 1.58 for Pd, 4.22 for P and −1.91 for O. A line's dipole needn't follow from the mean Born charges, since their principal values run from 0.43 to 2.40 for Pd, from 3.40 to 4.97 for P and from −4.08 to −0.83 for O."]}, "run_times": {"this_property": ["r²SCAN+U finite-difference Γ-point phonons with their ground state (84 atoms, 16 k-points, spin-polarised): 4.9 h on 16 vCPUs (Intel Xeon).", "r²SCAN+U single point with Berry-phase polarisation, 127 runs (84 atoms, 30 k-points, spin-polarised): 1.8 to 8.8 min each on 16 vCPUs, summing to 8.4 h.", "HSE06 single point (84 atoms, 6 k-points, spin-polarised): 4.0 min on 16 vCPUs (Intel Xeon).", "HSE06 DFPT permittivity and Born charges with their ground state (84 atoms, 6 k-points, further k-points of its own for the field's response, spin-polarised): 37 min on 32 vCPUs (Intel Xeon).", "Together these used 234 vCPU-hours."]}}